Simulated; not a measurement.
{"formula": "Mg2Ga5Al", "space_group": "Pbam", "property": "orbital make-up of the electronic states", "method": {"name": "r²SCAN, with Löwdin's projections of the states", "program": "our DFT code", "known_error": "In our tests on 61 crystals, our DFT code and VASP agreed within 0.05 eV on a centre and 1 point on a share nine times in ten, but another choice of orbitals often changes a share by 10 to 60% of itself, and typically moves a centre by 0.1 eV, or by 0.3 for an early metal's d and 0.7 for a metal's p."}, "notes": ["Our DFT code projects the states on free atoms' orbitals, made orthogonal by Löwdin's method, and our own script averages over energy, so counts and shares are approximate.", "A shell's centre is the mean energy of the middle 80% of its filled states, over all its element's atoms, and its marks are the means around their 10% and 90% points. Its count includes its share of the bonds, so a formally empty shell has one too.", "Energies are from the Fermi level, and states are counted down to −17 eV. A shell may have gaps between its marks, so its centre is a mean and needn't be a level. Weight in a distant band can pull a mark far out, and the centre too.", "Densities of states are of both spins, and are converged to about 5%, except beside narrow peaks and in dips. Those at the Fermi level are averaged over about 0.1 eV, so beside a steep edge they take in its tail.", "The rest of the states lies in shells that aren't named, such as most elements' outer s, or in no orbital, as between the atoms. Most metals' empty p shells aren't projected on, so their neighbours' counts and shares take in part of that weight."], "values": {"filled_shells": {"Ga 4s": {"electrons_per_atom": 1.3, "centre_eV": -5.76, "lower_mark_eV": -9.9, "upper_mark_eV": -1.2}, "Ga 4p": {"electrons_per_atom": 2.2, "centre_eV": -3.89, "lower_mark_eV": -8.6, "upper_mark_eV": -0.8}, "Al 3p": {"electrons_per_atom": 2.1, "centre_eV": -4.38, "lower_mark_eV": -9.0, "upper_mark_eV": -0.9}}, "states_at_the_fermi_level_per_eV_per_atom": 0.33, "mean_states_per_eV_per_atom_in_ranges_from_the_fermi_level": {"−1.5 to 0 eV": 0.33, "−0.3 to 0 eV": 0.3, "0 to 0.3 eV": 0.34, "0 to 1.5 eV": 0.37}, "shares_at_the_fermi_level_percent": {"Ga 4p": 53, "Ga 4s": 22, "Al 3p": 9, "the rest": 16}, "states_at_the_fermi_level_per_eV_per_atom_of_its_element": {"Ga 4s": 0.11, "Ga 4p": 0.28, "Al 3p": 0.24}}, "structure": {"cell": {"a": 5.783, "b": 11.65, "c": 4.19}, "sites": [["Mg", "4g", 0.2311, 0.1314, 0], ["Ga", "2b", 0, 0, 0.5], ["Ga", "4g", 0.232, 0.3826, 0], ["Ga", "4h", -0.0062, 0.2559, 0.5], ["Al", "2d", 0, 0.5, 0.5]], "relaxed_in": "r²SCAN", "starting_structure": "a calculated one from the Alexandria database"}, "ground_state": {"method": "r²SCAN", "program": "our DFT code", "energy_above_hull_meV_per_atom": 84, "magnetic_order": "none"}, "notes_on_the_results": {"notes": ["Within 1.5 eV of the Fermi level the density of states, per eV and atom and averaged over about 0.1 eV, is highest (0.40) at +1.45 eV. Within 1.5 eV of the Fermi level it is lowest (0.29) at −0.20 eV."]}, "run_times": {"this_property": ["Our DFT code, r²SCAN single point with density of states (16 atoms, 162 k-points, 1,152-point k-mesh for the density of states): 39 s on 16 vCPUs (AMD EPYC)."]}}